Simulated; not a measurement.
{"formula": "YScAg2Sn2", "space_group": "P3m1", "property": "plasma frequency and Fermi velocity", "method": {"name": "r²SCAN", "program": "The DFT code and BoltzTraP2 26.3.1", "known_error": "In our tests on 28 metals, its plasma frequencies missed the measured ones by 13% in the median and were mostly too high, most of all in the magnets Fe and FeSn, at 1.7 and 2.6 times the measured."}, "notes": ["BoltzTraP2 interpolated the bands from 173 irreducible k-points. The sums over the Fermi surface are at 300 K, without spin–orbit coupling. The plasma frequency is Drude's, unscreened. All electrons are taken to have one mean free path λ, which isn't calculated. Correlations that make electrons heavier are left out."], "values": {"plasma_frequency_eV": 1.82, "rms_fermi_velocity_1e5_m_per_s": 4.4, "resistivity_times_mean_free_path_1e-16_ohm_m2": 72.1, "lowest_plasma_frequency_eV": 1.29, "highest_plasma_frequency_eV": 2.04, "resistivity_times_mean_free_path_along_best_axis_1e-16_ohm_m2": 59.5, "resistivity_times_mean_free_path_along_worst_axis_1e-16_ohm_m2": 126}, "structure": {"cell": {"a": 4.644, "c": 7.275}, "sites": [["Y", "1a", 0, 0, 0], ["Sc", "1a", 0, 0, 0.4987], ["Ag", "1b", "1/3", "2/3", 0.3241], ["Ag", "1c", "2/3", "1/3", 0.8088], ["Sn", "1b", "1/3", "2/3", 0.7123], ["Sn", "1c", "2/3", "1/3", 0.2271]], "relaxed_in": "r²SCAN", "starting_structure": "a calculated one from the Open Quantum Materials Database"}, "ground_state": {"method": "r²SCAN", "program": "dft", "energy_above_hull_meV_per_atom": 4, "magnetic_order": "none"}, "notes_on_the_results": {"notes": ["The plasma frequency is 2.04 eV in the ab plane and 1.29 along c, with a root mean square of 1.82. On their own k-mesh, these sums have 0.15 states per eV and atom at the Fermi level.", "The resistivity times λ is 59.5 × 10⁻¹⁶ Ω m² in the ab plane and 126 along c, with a harmonic mean of 72.1."]}, "run_times": {"this_property": ["r²SCAN single point with band energies, 2 runs (6 atoms, 450 k-points): 21 s (bands at 80 k-points) and 30 s (bands at 173 k-points) on 4 vCPUs (AMD EPYC).", "r²SCAN single point with band energies (6 atoms, 450 k-points, bands at 320 k-points): 15 s on 16 vCPUs (AMD EPYC).", "BoltzTraP2, band interpolation and Boltzmann transport, 2 runs (6 atoms, 4 bands): 4 s (80 irreducible k-points) and 4 s (173 irreducible k-points) on 4 vCPUs (AMD EPYC).", "Together these used 7.9 vCPU-minutes."]}}